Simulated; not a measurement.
{"formula": "C10H10Cl3MnN2O", "space_group": "P-1", "property": "relaxed structure and formation energy", "method": {"name": "r²SCAN+rVV10", "program": "dft", "known_error": "On molecular and organic crystals with hydrogen in our tests, none with a Hubbard U, it put 14 formation energies 0.1 eV per atom below their measured enthalpies, and made volumes 5% too small, on average. Its competing phases and elements may have used any of our builds. Put on one zero, their energies agreed within 0.13 meV per atom in nine of ten, but about one magnetic run in fifty ended in another state."}, "notes": ["The hull is built from a list of measured and predicted phases of these elements, in the same method. Most of those were relaxed by a learned potential and then loosely by DFT, which in a few left the potential's cell as it was.", "In our tests the cohesive energies of 22 transition metals missed by 0.4 eV per atom on average, and a compound carries its elements' errors in proportion.", "The formation energy leaves out zero-point energy, which matters with so much hydrogen.", "The cohesive energy is relative to free atoms, and not to free molecules.", "An organic compound can lie far above the hull and still keep, since its bonds change only over high barriers.", "The groups are judged by their atoms' distances, and leave out bonds to metals.", "A label such as N1 counts that element's sites, in the structure's order.", "Our list of phases has no other structure of this formula, so none was compared.", "Its gap is called direct or indirect in the zone of the magnetic cell, which is twice as large as the crystal's primitive cell and folds its bands.", "Without a U, the gap in r²SCAN+rVV10 of a compound with moments on an open d shell can be several times too narrow.", "r²SCAN+rVV10 can choose the wrong magnetic order, or give one to a crystal that really has none."], "values": {"formation_energy_eV_per_atom": -0.352, "energy_above_hull_meV_per_atom": 205, "cohesive_energy_eV_per_atom": 4.81, "band_gap_eV": 1.1, "gap_is_direct": true, "least_direct_gap_eV": 1.1, "density_g_per_cm3": 1.86, "volume_Å3_per_atom": 11.09, "magnetic_order": "antiferromagnetic", "kind_of_order_is_decided_in_this_method": true, "net_moment_μB_per_formula_unit": 0.0, "covalent_groups_of_non_metals_per_formula_unit": {"C10H8N2": 1, "H2O": 1}, "dimensions_of_bonding": 0, "is_polar": false, "nearest_neighbours_Å": {"H–O": 0.97, "H–C": 1.08, "N–C": 1.34, "N–Mn": 2.06, "H–Cl": 2.13, "Mn–Cl": 2.22}, "neighbours": {"N1 and N2": "2 C at 1.34 to 1.36 Å (120° apart) and 1 Mn at 2.06 Å", "H1, H2, H3, H4, H5, H6, H7 and H8": "1 C at 1.08 Å", "H9 and H10": "1 O at 0.97 to 0.98 Å, facing 1 Cl at 2.13 to 2.21 Å (O–H···Cl 165 to 176°)", "Mn": "2 N at 2.06 Å, 3 Cl (1 at 2.22, 1 at 2.27 and 1 at 2.52 Å) and 1 O at 2.25 Å [MnN₂Cl₃O octahedron, uneven bonds, angles 79 to 97°]", "C1 and C6": "1 H at 1.08 Å, 1 N at 1.34 Å and 1 C at 1.38 to 1.39 Å (N–C–C 122°)", "C2, C4, C7, C8, C9 and C10": "1 H at 1.08 Å and 2 C at 1.38 to 1.39 Å (C–C–C 119°)", "C3 and C5": "1 N at 1.35 to 1.36 Å and 2 C at 1.39 to 1.46 Å", "O": "2 H at 0.97 and 0.98 Å (108° apart) and 1 Mn at 2.25 Å", "Cl1 and Cl2": "1 H at 2.13 to 2.21 Å (bonded to another atom) and 1 Mn at 2.27 to 2.52 Å", "Cl3": "1 Mn at 2.22 Å"}, "lowest_mixture_of_other_formulas": [{"formula": "NH4Cl", "space_group": "P-43m", "share_of_atoms": 0.444, "formation_energy_eV_per_atom": -0.706, "structure_is_from": "the Materials Project"}, {"formula": "C", "share_of_atoms": 0.361}, {"formula": "Mn(OH)Cl", "space_group": "P2_1/c", "share_of_atoms": 0.148, "formation_energy_eV_per_atom": -1.567, "structure_is_by_analogy": true}, {"formula": "CH4", "space_group": "I-43m", "share_of_atoms": 0.046, "formation_energy_eV_per_atom": -0.258, "structure_is_from": "the Materials Project"}], "energy_above_that_mixture_meV_per_atom": 205}, "structure": {"cell": {"a": 6.508, "b": 9.802, "c": 10.033, "alpha": 83.36, "beta": 72.58, "gamma": 79.26}, "sites": [["N", "2i", 0.2333, 0.3765, 0.1775], ["N", "2i", 0.2544, 0.2272, 0.408], ["H", "2i", 0.2105, 0.3797, 0.978], ["H", "2i", 0.2251, 0.6341, 0.9274], ["H", "2i", 0.2599, 0.034, 0.514], ["H", "2i", 0.2575, 0.7687, 0.1161], ["H", "2i", 0.2719, 0.6462, 0.3434], ["H", "2i", 0.271, 0.5302, 0.5304], ["H", "2i", 0.2945, 0.1185, 0.729], ["H", "2i", 0.2938, 0.3731, 0.7376], ["H", "2i", 0.3482, 0.9392, 0.9089], ["H", "2i", 0.3332, 0.8403, 0.7996], ["Mn", "2i", 0.2106, 0.1693, 0.2285], ["C", "2i", 0.2246, 0.4434, 0.055], ["C", "2i", 0.2329, 0.5841, 0.0284], ["C", "2i", 0.2518, 0.4473, 0.2802], ["C", "2i", 0.2513, 0.6583, 0.1328], ["C", "2i", 0.2598, 0.3645, 0.4097], ["C", "2i", 0.2671, 0.1424, 0.5204], ["C", "2i", 0.2609, 0.5893, 0.26], ["C", "2i", 0.2726, 0.4198, 0.5277], ["C", "2i", 0.2844, 0.1908, 0.6405], ["C", "2i", 0.285, 0.3314, 0.6444], ["O", "2i", 0.4237, 0.858, 0.8564], ["Cl", "2i", 0.1833, 0.1315, 0.0155], ["Cl", "2i", 0.1929, 0.7522, 0.6694], ["Cl", "2i", 0.2135, 0.9473, 0.3039]], "relaxed_in": "r²SCAN+rVV10", "before_relaxation": {"source": "a measured one from the Crystallography Open Database", "space_group": "P-1", "cell": {"a": 6.641, "b": 10.005, "c": 10.114, "alpha": 84.42, "beta": 73.52, "gamma": 78.45}, "sites": [["N", "2i", 0.2331, 0.3761, 0.1818], ["N", "2i", 0.2508, 0.2275, 0.4063], ["H", "2i", 0.2107, 0.4, 0.9896], ["H", "2i", 0.2285, 0.6252, 0.9553], ["H", "2i", 0.2536, 0.0527, 0.5132], ["H", "2i", 0.2629, 0.7422, 0.1295], ["H", "2i", 0.2729, 0.6278, 0.3397], ["H", "2i", 0.2771, 0.5043, 0.534], ["H", "2i", 0.2911, 0.1304, 0.7095], ["H", "2i", 0.2939, 0.3592, 0.7221], ["H", "2i", 0.3619, 0.9225, 0.8917], ["H", "2i", 0.3654, 0.8504, 0.8002], ["Mn", "2i", 0.2066, 0.1738, 0.2262], ["C", "2i", 0.2244, 0.4464, 0.0609], ["C", "2i", 0.2348, 0.5809, 0.0396], ["C", "2i", 0.2531, 0.4432, 0.2856], ["C", "2i", 0.2545, 0.6499, 0.1424], ["C", "2i", 0.2585, 0.3625, 0.4116], ["C", "2i", 0.2604, 0.1442, 0.5166], ["C", "2i", 0.2619, 0.581, 0.2677], ["C", "2i", 0.2738, 0.4123, 0.5302], ["C", "2i", 0.2803, 0.1905, 0.6347], ["C", "2i", 0.2842, 0.3262, 0.6416], ["O", "2i", 0.4289, 0.8607, 0.8521], ["Cl", "2i", 0.1873, 0.1381, 0.0137], ["Cl", "2i", 0.1878, 0.7418, 0.6775], ["Cl", "2i", 0.2102, 0.9569, 0.2939]]}}, "measured": ["Measured at an unlisted temperature: a = 6.641 Å, b = 10.005 Å, c = 10.114 Å, α = 84.42°, β = 73.52° and γ = 78.45° (Tesouro et al., Acta Crystallographica C, 1997; COD 2006027). The relaxed volume is 5.1% smaller. In the measured cell, the relaxed fractional coordinates put every atom but H within 0.14 Å of its measured place, and every H within 0.30 Å. A measured place of H is often rough, above all where it was found with X-rays, which hardly see H and put it too near the atom that it is bonded to."], "notes_on_the_results": {"notes": ["DFT reaches this structure both by itself and after a learned potential has taken the relaxation's first steps. No distortion of lower symmetry was looked for, except any that an order of spins or orbitals brings, so the crystal may be unstable against one.", "Its volume ends 5% smaller than in the measured structure from which it began. The calculation leaves out thermal and zero-point expansion.", "The strongest bonds, judged by their lengths, form separate MnC₁₀ON₂H₁₀Cl₃ groups, and the shortest contact between those is H–Cl at 2.13 Å. Between atoms other than H it is O–Cl at 3.09 Å.", "The formation energy is relative to N₂ molecules, H₂ molecules, antiferromagnetic δ-Mn (lower in r²SCAN+rVV10 than its usual form), graphite, O₂ molecules and Cl₂ molecules."]}, "run_times": {"relaxation_and_ground_state": ["The learned potential PET-OMat, first guess at the structure, which DFT may not use (54 atoms): 31 s on 4 vCPUs (Intel Xeon).", "r²SCAN+rVV10 single point, 23 runs (spin-polarised): from 5 s (54 atoms, 12 k-points, light settings) to 26 s (54 atoms, 18 k-points) on 16 vCPUs, summing to 4.9 min.", "r²SCAN+rVV10 relaxation, 5 runs (spin-polarised): from 32 s (54 atoms, 18 k-points, 11 steps) to 83 s (54 atoms, 72 k-points, 2 steps) on 16 vCPUs, summing to 4.3 min.", "r²SCAN+rVV10 single point with band energies, 2 runs (108 atoms, 36 k-points, spin-polarised): 1.9 min (bands at 45 k-points) and 2.3 min (bands at 49 k-points) on 16 vCPUs (Intel Xeon).", "Together these used 3.6 vCPU-hours."]}}